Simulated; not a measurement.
{"formula": "AcH3F6", "space_group": "R3m", "property": "Bader charges", "method": {"name": "r²SCAN, with Bader's analysis of the density", "program": "our DFT code", "known_error": "In our tests on over 100 crystals, our DFT code's and VASP's mean charges of an element differed by 0.01 e in the median, and by about 0.3 e at most, in perchlorates, where our DFT code's match a calculation with all the electrons."}, "notes": ["A Bader charge is not an oxidation state: in a salt it's usually smaller, and in an alloy it also counts how the atoms share the space.", "Our own script averages the atoms' charges, and gives any maximum of the density on a bond between two like atoms of a non-metal or metalloid to those atoms.", "The values leave out spin–orbit coupling.", "The remaining notes are on the crystal's structure and ground state.", "The gap of a halide in r²SCAN is typically 25 to 35% too narrow, by our tests."], "caution": "The crystal's structure or ground state is in some doubt; see the notes after the results.", "structure": {"cell": {"a": 10.907, "c": 4.05}, "sites": [["Ac", "3a", 0, 0, 0], ["H", "9b", 0.1494, 0.8506, 0.5749], ["F", "9b", 0.0841, 0.9159, 0.4975], ["F", "9b", 0.2006, 0.7994, 0.6634]], "relaxed_in": "r²SCAN", "starting_structure": "a calculated one from the Alexandria database"}, "values": {"mean_charges_e": {"Ac": 2.55, "H": 0.75, "F": -0.8}, "mean_basin_volumes_Å3": {"Ac": 20.7, "H": 0.9, "F": 17.0}}, "ground_state": {"method": "r²SCAN", "program": "our DFT code", "energy_above_hull_meV_per_atom": 68, "magnetic_order": "none"}, "notes_on_the_results": {"notes": ["The basins leave out 10% of the cell, where the density is under 0.001 electrons per bohr³.", "The remaining notes are on the crystal's structure and ground state.", "The crystal lies 68 meV per atom above another structure of this formula, one from our own calculations in space group Pm-3."]}, "run_times": {"this_property": ["Our DFT code, r²SCAN single point with Bader charges (10 atoms, 320 k-points): 9 s on 4 vCPUs (AMD EPYC)."]}}